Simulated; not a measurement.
{"formula": "LaOs4Sb12", "space_group": "Im-3", "property": "relaxed structure and ground state", "method": {"name": "r²SCAN", "program": "VASP 6.6.1", "in_general": "The crystal is relaxed with density functional theory in VASP, a plane-wave PAW code, using r²SCAN, a meta-GGA functional, with spin. DFT starts from a learned potential's guess (PET-MAD or PET-OMat) where that lies near the starting structure, and from the starting structure too where the guess goes far. A few collinear magnetic orders are tried wherever a moment survives, and the relaxation keeps the starting symmetry unless such an order lowers it. All this is at 0 K, for perfectly ordered crystals, without zero-point energy, spin–orbit coupling, a Hubbard U or long-range dispersion forces. VASP gives the energies, forces and stresses, and our own optimiser moves the atoms and the cell, with the stress corrected for the finite cutoff."}, "values": {"volume_Å3_per_atom": 24.2, "density_g_per_cm3": 9.53, "formation_energy_eV_per_atom": -0.256, "cohesive_energy_eV_per_atom": 4.17, "band_gap_eV": 0.0, "magnetic_order": "none"}, "structure": {"cell": {"a": 9.371}, "sites": [["La", "2a", 0, 0, 0], ["Os", "8c", 0.25, 0.25, 0.25], ["Sb", "24g", 0, 0.1571, 0.3402]], "relaxed_in": "r²SCAN", "starting_structure": "a calculated one from the Materials Project", "before_relaxation": {"space_group": "Im-3", "cell": {"a": 9.366}, "sites": [["La", "2a", 0, 0, 0], ["Os", "8c", 0.25, 0.25, 0.25], ["Sb", "24g", 0, 0.1574, 0.3404]]}}, "notes_on_the_results": {"notes": ["Relaxed LaOs₄Sb₁₂: space group Im-3, 17 atoms in the primitive cell, 24.20 Å³ per atom, 9.53 g/cm³", "Neighbours: La has 12 Sb at 3.51 Å [distorted icosahedron]. Os has 6 Sb at 2.64 Å [octahedron, angles 84 to 96°]. Sb has 2 Os at 2.64 Å (125° apart), 2 Sb at 2.94 and 3.00 Å and 1 La at 3.51 Å.", "Formation energy: −0.256 eV per atom, from double hcp La (space group P6_3/mmc), hcp Os (space group P6_3/mmc) and rhombohedral Sb (space group R-3m).", "Magnetism: no moments survive from a start with parallel spins.", "Band gap (r²SCAN): none, so it is a metal. Its Fermi level lies about 0.5 eV below a gap of about 0.7 eV, with 1 hole between them for every 17 atoms. The density of states at the Fermi level, averaged over about 0.1 eV, is 0.58 per eV per atom."]}, "run_times": {"this_calculation": ["VASP, r²SCAN single point (17 atoms, 3×3×3 k-mesh, spin-polarised, light settings): 13 min on 4 vCPUs (AMD EPYC).", "VASP, r²SCAN single point (17 atoms, 5×5×5 k-mesh): 14 min on 16 vCPUs (AMD EPYC).", "The learned potential PET-OMat, finite-difference Hessian to precondition DFT's relaxation (17 atoms): 10 s on 4 vCPUs (AMD EPYC).", "VASP, r²SCAN relaxation (17 atoms, 4×4×4 k-mesh, 2 steps): 12 min on 16 vCPUs (Intel Xeon).", "VASP, r²SCAN single point with band energies (17 atoms, 5×5×5 k-mesh, bands at 23 k-points): 19 min on 16 vCPUs (AMD EPYC).", "Together these used 13 vCPU-hours."]}}